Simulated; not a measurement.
{"formula": "GdAlO3", "space_group": "Pnma", "property": "the elastic constants, and the bulk, shear and Young's moduli", "method": {"name": "small strains, starting from the crystal as relaxed in vdW-DF-cx", "program": "VASP 6.6.1", "run_in": "vdW-DF-cx", "as_run": ["VASP strained the relaxed crystal, in vdW-DF-cx."], "in_general": "The cell is strained slightly along each independent direction, its atoms are relaxed, and the elastic constants are read from the stresses, in the ground state's own method and magnetic order. The moduli are Hill's means for a dense polycrystal at 0 K. They say how a perfect crystal gives at first, and nothing of when it yields or breaks. Our DFT code, VASP or ABINIT gives the forces and stresses, and our own scripts fit the constants to them. Outside our DFT code they also relax the atoms, and they correct VASP's stress for its cutoff."}, "notes": ["VASP strained the relaxed crystal, in vdW-DF-cx."], "values": {"bulk_modulus_in_GPa": 196, "shear_modulus_in_GPa": 116, "Young's_modulus_in_GPa": 291}, "structure": {"cell": {"a": 5.315, "b": 7.446, "c": 5.245}, "sites": [["Gd", "4c", 0.0418, 0.25, 0.4904], ["Al", "4a", 0, 0, 0], ["O", "4c", 0.484, 0.25, 0.5765], ["O", "8d", 0.213, 0.5407, 0.7132]], "relaxed_in": "vdW-DF-cx", "starting_structure": "a measured one from the Crystallography Open Database"}, "notes_on_the_results": {"notes": ["Elastic constants in GPa (atoms relaxed under strains of about 1%, x along a and y in the plane of a and b): C₁₁ = 292, C₁₂ = 120, C₁₃ = 123, C₂₂ = 336, C₂₃ = 146, C₃₃ = 372, C₄₄ = 137, C₅₅ = 100, C₆₆ = 151.", "A polycrystal, by Hill's mean: bulk modulus 196 GPa, shear modulus 116 GPa, Young's modulus 291 GPa, Poisson's ratio 0.25."]}, "run_times": {"this_calculation": ["The learned potential PET-OMat, finite-difference Hessian to precondition DFT's relaxation, 7 runs (20 atoms): 10 to 12 s each on 4 vCPUs (AMD EPYC), summing to 77 s.", "VASP, vdW-DF-cx relaxation in a fixed cell for the elastic constants, 7 runs (20 atoms, 96 k-points, spin-polarised): from 6.4 min (2 steps) to 10 min (3 steps) on 32 vCPUs, summing to 63 min.", "Together these used 34 vCPU-hours."]}}